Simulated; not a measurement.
{"formula": "YPuO2Te", "space_group": "I4mm", "property": "effective masses", "method": {"name": "r²SCAN without spin–orbit coupling or phonons, as the bare bands' conductivity masses, averaged over each edge's carriers at 300 K", "program": "The DFT code and BoltzTraP2 26.3.1"}, "notes": ["A carrier's mass is the harmonic mean over directions.", "The distance to the next band is the least at one k-point, among the states within 0.1 eV of the edge.", "The masses are averaged over magnetic domains.", "A density-of-states mass is that of one band with both spins which would hold as many carriers.", "The moments are held in their order, which a real crystal may have lost at 300 K. Another order, even of nearly the same energy, can halve or double a heavy mass.", "In reality an actinide's 5f bands are much changed by spin–orbit coupling and by correlation, which are left out, so the figures for any edge that is made of them are only a rough guide.", "Coordinates of k are in the reciprocal axes of the conventional cell.", "The remaining notes are on the crystal's structure and ground state.", "A partly filled 5f shell has several states in r²SCAN, and a calculation can end in one that is up to 0.1 eV per atom above the lowest, with another gap and another ranking of the magnetic orders.", "r²SCAN puts the filled 5f levels of plutonium too high and the empty ones too low, so the real gap may be much wider than r²SCAN's, as it was by 1.5 to 2 eV in our tests of three dioxides.", "r²SCAN can choose the wrong magnetic order, or give one to a crystal that really has none."], "caution": "Some of these results are doubtful; see the notes after them.", "structure": {"cell": {"a": 3.964, "c": 12.64}, "sites": [["Y", "2a", 0, 0, 0], ["Pu", "2a", 0, 0, 0.3191], ["O", "4b", 0, 0.5, 0.4152], ["Te", "2a", 0, 0, 0.6598]], "relaxed_in": "r²SCAN", "starting_structure": "a calculated one from the Alexandria database"}, "values": {"electron_mass_mₑ": 2.5, "electron_masses_by_direction_mₑ": {"in the ab plane": 1.7, "along c": 21}, "electron_density_of_states_mass_mₑ": 3.2, "effective_density_of_conduction_states_at_300_K_per_cm3": 1.4e+20, "conduction_bottom_at": "near k = (0.07, 0, 0.59)", "distance_to_the_next_conduction_band_of_its_spin_eV": 0.11, "distance_to_the_conduction_bottom_of_the_other_spin_eV": 0.9, "hole_mass_mₑ": 7.0, "hole_masses_by_direction_mₑ": {"in the ab plane": 5.6, "along c": 14}, "hole_density_of_states_mass_mₑ": 10, "effective_density_of_valence_states_at_300_K_per_cm3": 8.1e+20, "valence_top_at": "near k = (0.18, 0, 0.93)", "distance_to_the_next_valence_band_of_its_spin_eV": 0.28, "distance_to_the_valence_top_of_the_other_spin_eV": 1.02}, "ground_state": {"method": "r²SCAN", "program": "dft", "energy_above_hull_meV_per_atom": 4, "magnetic_order": "ferromagnetic", "kind_of_order_is_decided_in_this_method": false}, "notes_on_the_results": {"notes": ["HSE06 puts the conduction bottom at zone-boundary point k = (0.5, 0.5, 0), so the electrons' masses may differ from these.", "HSE06 puts the valence top at zone-boundary point k = (0.5, 0, 0.5), so the holes' masses may differ from these.", "The gap of these bands, 0.34 eV, is well under HSE06's, 1.91, so their edges may be other states than the real ones, or have other shapes.", "The remaining notes are on the crystal's structure and ground state.", "The ground state's moments on plutonium are the spins alone, without the orbital moments that spin–orbit coupling brings. The real moments on plutonium, and their order, may be quite different, or they may vanish.", "A distortion to a lower symmetry strains the crystal by up to 0.5% and shifts atoms by up to 0.06 Å, which is averaged out in the structure that is given."], "on_the_method": {"known_error": "We have no test on magnets or on bands as narrow as its holes', whose masses depend strongly on the functional, and whose real carriers often hop as small polarons."}}, "run_times": {"this_property": ["r²SCAN single point with band energies, 5 runs (5 atoms, 392 k-points, spin-polarised): from 46 s (bands at 255 k-points) to 63 s (bands at 320 k-points) on 16 vCPUs (Intel Xeon), summing to 4.4 min.", "r²SCAN single point with band energies (5 atoms, 392 k-points, bands at 2 k-points, spin-polarised): 3.2 min on 4 vCPUs (Intel Xeon).", "BoltzTraP2, band interpolation and Boltzmann transport (5 atoms, 4 bands, 649 irreducible k-points): 11 s on 4 vCPUs (AMD EPYC).", "Together these used 83 vCPU-minutes."]}}